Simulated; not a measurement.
{"fragment": "CH3", "formula": "CH3", "covered_by": "iPr-amd*, 2 in the cell, or 1.3 a nm²", "abbreviations": {"iPr-amd": "N,N'-diisopropylacetamidinate, C8H17N2"}, "face": "CoSi(100)", "about": "Part of a network of reactions for the thermal atomic layer deposition of CoSi on itself. The slab was cut from the crystal at rev-vdW-DF2's lattice (a = 4.419 Å), and is 7.5 Å thick, with its lowest 50% of atoms held and Co and Si outermost. In rev-vdW-DF2 it had the lowest surface energy, by only 1 to 3%, of 29 endings of 6 low-index faces that aren't polar, each in its smallest cell, at chemical potentials midway between those of the film's equilibria with its two neighbouring solids. In rev-vdW-DF2's tests of this slab with Cl, CO and an adatom, a finer k-mesh than the energies' moved an energy of adsorption by up to 0.008 eV (0.5%), a wider cell (where the site was the same) by 0.005 eV (0.3%), and more held layers by 0.01 eV (0.7%), where the percentages are of those energies' mean size. The clean slab has no moment in rev-vdW-DF2, but r²SCAN+rVV10 has a magnetic state that is 20 meV an atom lower, which isn't used.", "method": "Plane-wave PAW DFT in our DFT code. rev-vdW-DF2 made the structures and vibrations, from starts that learned potentials proposed, and r²SCAN+rVV10, optB88-vdW and RPBE are single points on those structures. optB88-vdW is close kin to rev-vdW-DF2, so their agreement shows little. RPBE has no dispersion, so it binds large fragments too weakly, to the slab and to each other. A star marks what is adsorbed. Energies are electronic, with no zero-point energy unless they say so. PET-MAD ran with D3 dispersion. The slab is Co64Si64, with its lowest 64 atoms held, in a cell of 1.56 nm² by 25 Å, with a dipole correction. Its k-mesh is 2×2 shifted for structures and 2×2 shifted for energies, which are extrapolated from a Gaussian smearing of 0.2 eV. Each energy had a search for lower electronic states. rev-vdW-DF2's also tested for a magnet, and the other methods have spin only where it found one. In a bond or a structure the slab's atoms are marked (s) and the layer's (l), and z is from the slab's highest atom under the layer alone. Atoms count as bonded within 1.22 times the sum of their covalent radii plus 0.1 Å, and hollows of different stacking aren't told apart. Wavenumbers are with the slab held still, so by the reduced mass the stretch of a bond to one of its atoms is too low, by up to about half where that atom is much the lighter. The layer is held still too, so the stretch of a heavy atom's bond to one of its light atoms can be several times too low. The layer's copies are spectators, and whatever the equation names is added to them. Every structure has that same count, which stay whole on the slab but are arranged anew, and its energy is taken against the layer alone, as its own search arranged it, which needn't be the lowest way. What is added can squeeze the spectators into the rest of a small cell, which can cost more than on a wide face at this coverage. Only a metal atom that is added, bare or in a complex, may bond to spectators, and not if one of its ligands is their like. Any other bond to one counts as another species, and so as another step. Whether such a layer would form, or last at a process's temperature, isn't tested here.", "the_layer_alone_in_rev-vdW-DF2": {"copies_by_their_bonds": {"N to 1 Co; N to 1 Si": 2}}, "known_errors": ["Against 9 binding energies of H, O and small molecules on Ru, Rh and Ir, derived from measurements, the mean absolute error was 0.33 eV (29% of the mean size) in rev-vdW-DF2, 0.49 (43%) in r²SCAN+rVV10, 0.33 (29%) in optB88-vdW and 0.29 (25%) in RPBE. In rev-vdW-DF2, all of them were too strong. RPBE's error is mostly that of NH₃ and two alkanes, which it binds too weakly or not at all. In rev-vdW-DF2, 7 differences between them of over 0.2 eV (0.61 on average) were 25% off, and 100% had the right sign. So rev-vdW-DF2 missed our pass mark (0.2 eV and 25%, with differences under 50% off and 85% right in sign). Trends between faces are barely tested. No measured case had a halogen, a precursor or a large ligand, or was on Mo or a compound.", "That check is of clean faces. Among spectators only two values were checked, water's binding among O on Ru and CO's barrier to burning among O on Rh (with 0.44 of a layer, against the measured 0.5), and the mean absolute error was 0.18 eV (20% of the mean size) in rev-vdW-DF2, 0.33 (37%) in r²SCAN+rVV10, 0.18 (21%) in optB88-vdW and 0.27 (30%) in RPBE. These are too few for a pass.", "A lower arrangement may exist. A fragment that is no step's reactant has seldom had such a start.", "Of 161 random states and tops on covered faces, a search twice as long from another seed found one lower by over 0.1 eV for 29 (18%), by 1.12 eV at most, and only a higher one for 25. It found one for 1 of the 2 that had none.", "In 14 random cases with no spin in the narrower cells, VASP's r²SCAN+rVV10 gave the saddles' heights over their two ends within 0.008 eV of this program's on average (1.0% of their mean size), and 0.04 eV at worst."], "search": "The learned potential PET-MAD relaxed 72 starts, and then 32 changes to the lowest. Some were set aside, as a spectator broke up (13 starts). Another learned potential relaxed the lowest again. DFT relaxed 4 of the proposed structures.", "reaction": "CH3(g) → CH3*", "its_energy_eV": {"covered": {"rev-vdW-DF2": -2.17, "r²SCAN+rVV10": -2.16, "optB88-vdW": -2.11, "RPBE": -1.47, "range": "0.70 eV, 35% of their mean size (0.06 eV without RPBE)", "signs": "agree"}, "clean": {"rev-vdW-DF2": -2.3, "r²SCAN+rVV10": -2.27, "optB88-vdW": -2.23, "RPBE": -1.78}}, "rise_from_the_clean_face_eV": {"rev-vdW-DF2": 0.13, "r²SCAN+rVV10": 0.11, "optB88-vdW": 0.12, "RPBE": 0.31, "range": "0.20 eV, 119% of their mean size (0.02 eV without RPBE)", "signs": "agree"}, "in_rev-vdW-DF2": {"bonded": "C to 1 Co and 1 Si; H to 1 Co", "bonded_on_the_clean_face": "C to 1 Co and 1 Si; H to 1 Co", "bonds_to_the_slab_Å": {"C1–Si(s)": [1.94], "C1–Co(s)": [2.33], "H3–Co(s)": [1.82]}, "own_bonds_Å": {"C1–H2": 1.1, "C1–H3": 1.15, "C1–H4": 1.1}, "bader_charge_e": -0.67, "bader_charges_e": {"C1": -0.69, "H2": 0.02, "H3": -0.03, "H4": 0.02}, "work_function_eV": {"the_layer_alone": 3.44, "with_it": 3.32}, "wavenumbers_cm-1": "170 221 345 487 712 765 1272 1288 1435 2394 2962 3057", "to_the_nearest_spectators_Å": ["H2–H(l) 2.18", "H2–H(l) 2.27"], "structure_Å": "C1 0.00 0.00 1.60; H2 0.83 0.08 2.31; H3 -0.46 1.06 1.60; H4 -0.80 -0.64 1.99; Si(s) 0.71 -0.68 -0.07; Co(s) -0.37 1.47 -0.17; H(l) 2.33 0.90 3.66; H(l) 1.51 -1.81 3.36"}, "notes": ["Some of the clean face's values are from a cell of another width."], "run_times": ["a search for a fragment's layers with the learned potential PET-MAD (236 atoms): 4,004 s on 16 vCPUs (AMD EPYC).", "anneals by molecular dynamics, and relaxations with a learned potential, and not DFT (182 atoms): 47 s on one shared H100.", "relaxations with a learned potential, and not DFT, 2 runs (182 to 186 atoms): 2 to 3 s each on one shared H100.", "rev-vdW-DF2 relaxation of a slab in our DFT code, 8 runs (182 to 186 atoms): 199 to 798 s each on 16 vCPUs (AMD EPYC, Intel Xeon).", "rev-vdW-DF2 single point on a slab in our DFT code, with a search for lower electronic states, 4 runs (182 to 186 atoms): 168 to 2,221 s each on 16 vCPUs (AMD EPYC, Intel Xeon).", "a search for a fragment's poses with the learned potential PET-MAD (132 atoms): 286 s on 16 vCPUs (Intel Xeon).", "a search for a fragment's poses among spectators with the learned potential PET-MAD (186 atoms): 1,115 s on 16 vCPUs (AMD EPYC).", "r²SCAN+rVV10 single point on a slab in our DFT code, with a search for lower electronic states, 2 runs (182 to 186 atoms): 221 to 472 s each on 16 vCPUs (AMD EPYC).", "optB88-vdW single point on a slab in our DFT code, with a search for lower electronic states, 2 runs (182 to 186 atoms): 71 to 80 s each on 16 vCPUs (AMD EPYC).", "RPBE single point on a slab in our DFT code, with a search for lower electronic states, 2 runs (182 to 186 atoms): 44 to 59 s each on 16 vCPUs (AMD EPYC).", "rev-vdW-DF2 force constants of an adsorbate by finite differences in our DFT code (186 atoms): 732 s on 16 vCPUs (AMD EPYC)."]}